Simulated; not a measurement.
{"formula": "La6CO5", "space_group": "C2/m", "property": "optical response and colour of a metal", "method": {"name": "r²SCAN", "program": "dft", "known_error": "In our tests on 21 metals, its reflectance near 633 nm missed the measured one by 4 percentage points in the median, but by 19 to 28 in copper, TiN and AuAl₂, and in an earlier test by 38 in VN."}, "notes": ["The spectrum is that of independent particles, without local fields or spin–orbit coupling. The free electrons' damping isn't calculated, but taken as 0.1 eV. The transitions between bands are smeared by 0.1 eV, and their lifetimes, which would smooth peaks and dips, are left out.", "A reflectance is a flat surface's at normal incidence, and the colour is that of its mirror reflection in daylight. They and ε are means over polarisations. The film is free-standing and has that mean ε, and the sunlight is AM1.5G. The sphere is far smaller than the wavelength, and a value for a range is a mean over photon energy. The dip is the lowest clear local minimum from 390 to 750 nm, and its place is only rough.", "r²SCAN misplaces the f levels of La, so the transitions from or to them are unreliable.", "The lowest plasmon is taken as the first energy at which ε₁ rises through zero with an ε₂ under 2, or under 5 if that zero is sharp. The strongest peak of energy loss can lie far higher. Over 8 eV ε₁ often grazes zero, so the plasmon can be many eV wide, and another zero could have counted. Its energy hasn't been tested against measurement."], "structure": {"cell": {"a": 6.379, "b": 11.062, "c": 6.393, "beta": 109.57}, "sites": [["La", "4i", 0.2504, 0, 0.7514], ["La", "8j", 0.2491, 0.166, 0.2498], ["C", "2a", 0, 0, 0], ["O", "2d", 0, 0.5, 0.5], ["O", "4g", 0, 0.3323, 0], ["O", "4h", 0, 0.159, 0.5]], "relaxed_in": "r²SCAN", "starting_structure": "a guess, made by putting other elements into another crystal's structure, and relaxing or resizing it with learned potentials"}, "values": {"unscreened_plasma_energy_of_free_electrons_eV": 5.01, "least_unscreened_plasma_energy_over_polarisations_eV": 4.81, "polarisation_of_plasmon_and_onset": "none, as they are those of the mean ε", "lowest_plasmon_eV": 12.64, "interband_onset_eV": null, "reflectance_percent": {"450 nm": 12, "550 nm": 30, "633 nm": 35, "650 nm": 40}, "permittivity_at_633_nm": {"ε1": -1.2, "ε2": 2.8}, "dip_in_reflectance": {"wavelength_nm": 430, "reflectance_percent": 10}, "interband_ε2": {"0.5 eV": 16, "0.75 eV": 3.9, "1 eV": 1.5, "1.25 eV": 0.79, "1.5 eV": 0.47, "2 eV": 2.7, "3 eV": 1.9, "5 eV": 1.7}, "plasmonic_quality_−ε1/ε2_at_633_nm": 0.42, "colour_CIELAB": {"L*": 62, "a*": -3, "b*": 29, "C*": 29}, "sunlight_absorbed_by_an_opaque_piece_percent": 38, "daylight_through_a_10_nm_film_percent": 72, "width_of_hyperbolic_range_eV": 0.0, "absorption_of_a_small_sphere_in_water_um2_per_um3": {"400 to 700 nm": 38, "700 to 1350 nm": 20}, "mean_interband_ε2_from_800_to_2500_nm": 3.0}, "ground_state": {"method": "r²SCAN", "program": "dft", "energy_above_hull_meV_per_atom": 0, "magnetic_order": "none"}, "notes_on_the_results": {"notes": ["The free electrons' plasma energy is 5.01 eV (5.2 at 37° from a, 5.0 at 17° from c and 4.8 along b). The mean ε₁ first rises through zero at 2.57 eV, but with an ε₂ of 2.4 that is too damped to count as a plasmon. With such a loss a zero counts only if its width is under a fifth of its energy, and this one's width is 1.20 eV. The lowest zero that is sharp, or has little loss, is the plasmon at 12.64 eV.", "Up to 8 eV, the mean ε₂ of the transitions between bands has local peaks of 3.1 at 2.2 eV and 4.2 at 4.3 eV. It is already over 1 at 0.3 eV, the lowest energy that is looked at, so no onset is given. But it falls under 1 higher up. Counting only energies below 5 eV, it stays there longest from 1.16 eV, and that stretch ends at 1.80 eV. A clear window, in which it stays under 1 just above the plasmon, is looked for only where the plasmon lies under 5 eV.", "At 633 nm, depending on the polarisation, the reflectance runs from 34 to 36%, a contrast of 3 points by the unrounded values.", "Between 0.5 and 5 eV, a small sphere of it in water absorbs with its most prominent peak at 1.74 eV, where its cross-section for each volume is 160 μm² per μm³ and ε is −3.6 + 1.1i. The sphere's plasmon needs ε₁ near −3.5 and a small ε₂.", "From 2.51 eV to 2.60 eV, ε₁ is negative for one polarisation and positive for another. But to count as hyperbolic it has to be larger in size than ε₂ in both, and no such range is 0.05 eV wide. Within that stretch it comes nearest at 2.56 eV, where ε is −0.19 + 2.5i along b and 0.21 + 2.3i along c."]}, "run_times": {"this_property": ["r²SCAN single point with independent-particle optics (12 atoms, 288 k-points, 188 bands, k·p interpolation between the k-points): 84 s on 16 vCPUs (AMD EPYC)."]}}